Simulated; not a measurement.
{"series": "Liners between two crystals of Cu(111)", "what_changes": "the liner, which is one sheet, a film of about 1 nm, or a few such films", "about": "These values are gathered from the members' own records, and the series may have further members that aren't given here. A pair of members is compared in the methods that have both. The methods disagree on it if two put it in opposite orders, each by more than any stated margin, and it's otherwise too close to tell if one is within that margin. Signs are counted likewise. A percentage is null where the mean size is within the margin. Agreement between methods doesn't show that they're right.", "quantities": [{"quantity": "the specific resistance at 300 K, in fΩ m²", "methods_and_checks": [{"for": ["4 atomic planes of Al(111)", "4 atomic planes of Co(0001)", "4 atomic planes of HfN(001)", "4 atomic planes of Ir(111)", "4 atomic planes of Mo(110)", "4 atomic planes of Mo2N(001)", "4 atomic planes of Nb(110)", "4 atomic planes of NiAl(110)", "4 atomic planes of Re(0001)", "4 atomic planes of Rh(111)", "4 atomic planes of Ru(0001)", "4 atomic planes of RuAl(110)", "4 atomic planes of Ta(110)", "4 atomic planes of TaC(001)", "4 atomic planes of Ti(0001)", "4 atomic planes of TiC(001)", "4 atomic planes of TiN(001)", "4 atomic planes of W(110)", "4 atomic planes of W2N(001)", "4 atomic planes of ZrN(001)", "4 atomic planes of rock-salt TaN(001)", "6 atomic planes of Ta-terminated Ta2N(0001)", "7 atomic planes of N-terminated TiN(111)", "7 atomic planes of N-terminated WC-type TaN(0001)", "7 atomic planes of N-terminated rock-salt TaN(111)", "7 atomic planes of Ta-terminated WC-type TaN(0001)", "7 atomic planes of Ta-terminated rock-salt TaN(111)", "7 atomic planes of Ti-terminated TiN(111)", "one sheet of 2H-MoS2", "one sheet of 2H-TaS2", "one sheet of graphene", "one sheet of h-BN", "3 atomic planes of Co(0001) | 4 atomic planes of Ru(0001)", "3 atomic planes of Ti(0001) | 7 atomic planes of N-terminated TiN(111)", "7 atomic planes of Ta-terminated rock-salt TaN(111) | 3 atomic planes of Ta(110)", "7 atomic planes of Ta-terminated rock-salt TaN(111) | 4 atomic planes of Co(0001)", "7 atomic planes of Ta-terminated rock-salt TaN(111) | 4 atomic planes of Ru(0001)", "3 atomic planes of Co(0001) | 7 atomic planes of Ta-terminated rock-salt TaN(111) | 3 atomic planes of Co(0001)"], "about": "Landauer transmission at zero bias between perfect leads, by plane-wave DFT, with every method on one structure. The value is 1/G − (1/G₁ + 1/G₂)/2, where G₁ and G₂ are the ballistic conductances of the two leads alone. This method missed its lab check. On sharp joins of 27 pairs of elemental metals, the main method differed from the resistances measured in cold, mostly sputtered multilayers by a factor of 1.8 on average, with 16 too high, and several off by over threefold. A magnet counted by a quarter of the sum of its two spins' resistances. Without the 4 pairs that mix most in those samples the mean factor was 1.6. Where two pairs' measurements differ by over 75%, it ordered them rightly 83% of the time. Through a layer of h-BN it was many orders of magnitude under the one measurement, whose transferred sheet may not have been in clean contact. We found no usable measurement for a conducting liner, a residue or a compound's join."}, {"for": ["about 10 Å of melt-quenched Ta", "about 10 Å of melt-quenched Ta2N", "about 10 Å of melt-quenched Ta2ON", "about 10 Å of melt-quenched Ta3SiN2", "about 10 Å of melt-quenched TaN", "about 10 Å of melt-quenched Ti2ON", "about 10 Å of melt-quenched Ti3SiN4", "about 10 Å of melt-quenched TiN", "about 10 Å of melt-quenched W2B", "about 10 Å of melt-quenched W2C", "about 10 Å of melt-quenched W2N", "about 10 Å of melt-quenched W5Si3"], "about": "Landauer transmission at zero bias between perfect leads, by plane-wave DFT, with every method on one structure. The value is 1/G − (1/G₁ + 1/G₂)/2, where G₁ and G₂ are the ballistic conductances of the two leads alone. Each quenched film is another random sample. In our first ten, a film's three samples spanned a median 19% in resistance, and 5% (but up to 42%) in rigid work. So a difference of that size between members may be chance, however well the methods agree on it. This method missed its lab check. On sharp joins of 27 pairs of elemental metals, the main method differed from the resistances measured in cold, mostly sputtered multilayers by a factor of 1.8 on average, with 16 too high, and several off by over threefold. A magnet counted by a quarter of the sum of its two spins' resistances. Without the 4 pairs that mix most in those samples the mean factor was 1.6. Where two pairs' measurements differ by over 75%, it ordered them rightly 83% of the time. Through a layer of h-BN it was many orders of magnitude under the one measurement, whose transferred sheet may not have been in clean contact. We found no usable measurement for a conducting liner, a residue or a compound's join."}], "members": [{"member": "4 atomic planes of Al(111)", "note": "9:7:9 cells of Cu:Al:Cu, with their closest rows 19° apart and strains of up to 1.0%.", "r²SCAN": 0.228, "PBEsol": 0.183, "LAK": 0.247}, {"member": "4 atomic planes of Co(0001)"}, {"member": "4 atomic planes of HfN(001)", "note": "15:8:15 cells of Cu:HfN:Cu, with their closest rows of metal atoms 0° apart and strains of up to 1.8%. Other forms, in r²SCAN: 2.89 (0.00 J/m² higher).", "r²SCAN": 3.19, "PBEsol": 2.85, "LAK": 3.44}, {"member": "4 atomic planes of Ir(111)", "note": "13:12:13 cells of Cu:Ir:Cu, with their closest rows 16° apart and strains of up to 2.1%.", "r²SCAN": 0.525, "PBEsol": 0.517, "LAK": 0.58}, {"member": "4 atomic planes of Mo(110)", "note": "10:8:10 cells of Cu:Mo:Cu, with their closest rows 6° apart and strains of up to 1.1%. Other forms, in r²SCAN: 1.48 (0.02 J/m² higher).", "r²SCAN": 1.44, "PBEsol": 1.34, "LAK": 1.55}, {"member": "4 atomic planes of Mo2N(001)", "note": "10:3:10 cells of Cu:Mo2N:Cu, with their closest rows of metal atoms 14° apart and strains of up to 2.0%.", "r²SCAN": 2.49, "PBEsol": 2.43, "LAK": 2.53}, {"member": "4 atomic planes of Nb(110)", "note": "14:10:14 cells of Cu:Nb:Cu, with their closest rows 9° apart and strains of up to 2.1%. Other forms, in r²SCAN: 1.12 (0.00 J/m² higher).", "r²SCAN": 1.07, "PBEsol": 1.0, "LAK": 1.16}, {"member": "4 atomic planes of NiAl(110)", "note": "16:8:16 cells of Cu:NiAl:Cu, with their closest rows 10° apart and strains of up to 3.3%.", "r²SCAN": 0.494, "PBEsol": 0.475, "LAK": 0.521}, {"member": "4 atomic planes of Re(0001)", "note": "16:13:16 cells of Cu:Re:Cu, with their closest rows 14° apart and strains of up to 1.1%. Other forms, in r²SCAN: 2.36 (0.01 J/m² higher).", "r²SCAN": 2.4, "PBEsol": 2.28, "LAK": 2.63}, {"member": "4 atomic planes of Rh(111)", "note": "4:4:4 cells of Cu:Rh:Cu, with their closest rows 0° apart and strains of up to 3.9%.", "r²SCAN": 0.265, "PBEsol": 0.264, "LAK": 0.257}, {"member": "4 atomic planes of Ru(0001)", "note": "13:12:13 cells of Cu:Ru:Cu, with their closest rows 16° apart and strains of up to 1.8%.", "r²SCAN": 1.09, "PBEsol": 1.11, "LAK": 1.06}, {"member": "4 atomic planes of RuAl(110)", "note": "18:8:18 cells of Cu:RuAl:Cu, with their closest rows 0° apart and strains of up to 1.6%. r²SCAN's resistance is with spin, and with moments of up to 0.3 μB at or near the film. Without spin the same structure has 1.76 fΩ m² (8% less). PBEsol and LDA lost those moments, which may be an artefact of r²SCAN, so the value without spin is the one to compare across methods. In PBEsol and LDA: some or all of the moments that the run started with faded. The largest moment between the leads is 0.3 μB in r²SCAN, 0.0 μB in PBEsol and 0.0 μB in LDA. Other forms, in r²SCAN: 2.04 (0.01 J/m² higher).", "r²SCAN": 1.92, "PBEsol": 1.72, "LDA": 1.71}, {"member": "4 atomic planes of Ta(110)", "note": "14:10:14 cells of Cu:Ta:Cu, with their closest rows 9° apart and strains of up to 2.1%.", "r²SCAN": 1.41, "PBEsol": 1.27, "LAK": 1.63}, {"member": "4 atomic planes of TaC(001)", "note": "9:5:9 cells of Cu:TaC:Cu, with their closest rows of metal atoms 16° apart and strains of up to 1.3%.", "r²SCAN": 2.02, "PBEsol": 1.99, "LAK": 2.07}, {"member": "4 atomic planes of Ti(0001)", "note": "4:3:4 cells of Cu:Ti:Cu, with their closest rows 30° apart and strains of up to 0.4%. Other forms, in r²SCAN: 4.85 (0.01 J/m² higher).", "r²SCAN": 4.98, "PBEsol": 4.11, "LAK": 5.56}, {"member": "4 atomic planes of TiC(001)", "note": "5:3:5 cells of Cu:TiC:Cu, with their closest rows of metal atoms 14° apart and strains of up to 1.8%. Other forms, in r²SCAN: 8.23 (0.03 J/m² higher).", "r²SCAN": 8.37, "PBEsol": 7.67, "LAK": 8.62}, {"member": "4 atomic planes of TiN(001)", "note": "5:3:5 cells of Cu:TiN:Cu, with their closest rows of metal atoms 14° apart and strains of up to 2.3%.", "r²SCAN": 2.28, "PBEsol": 2.24, "LAK": 2.31}, {"member": "4 atomic planes of W(110)", "note": "9:7:9 cells of Cu:W:Cu, with their closest rows 7° apart and strains of up to 1.7%. Other forms, in r²SCAN: 2.42 (0.02 J/m² higher).", "r²SCAN": 2.45, "PBEsol": 2.19, "LAK": 2.83}, {"member": "4 atomic planes of W2N(001)", "note": "10:3:10 cells of Cu:W2N:Cu, with their closest rows of metal atoms 14° apart and strains of up to 1.4%.", "r²SCAN": 2.09, "PBEsol": 2.03, "LAK": 2.14}, {"member": "4 atomic planes of ZrN(001)", "note": "15:8:15 cells of Cu:ZrN:Cu, with their closest rows of metal atoms 0° apart and strains of up to 1.7%. Other forms, in r²SCAN: 3.24 (0.00 J/m² higher).", "r²SCAN": 3.29, "PBEsol": 2.93, "LAK": 3.41}, {"member": "4 atomic planes of rock-salt TaN(001)", "note": "5:3:5 cells of Cu:TaN:Cu, with their closest rows of metal atoms 14° apart and strains of up to 2.8%. Other forms, in r²SCAN: 2.6 (0.02 J/m² higher).", "r²SCAN": 2.49, "PBEsol": 2.24, "LAK": 2.67}, {"member": "6 atomic planes of Ta-terminated Ta2N(0001)", "note": "13:9:13 cells of Cu:Ta2N:Cu, with their closest rows of metal atoms 14° apart and strains of up to 0.8%.", "r²SCAN": 1.85, "PBEsol": 1.7, "LAK": 1.87}, {"member": "7 atomic planes of N-terminated TiN(111)", "note": "13:9:13 cells of Cu:TiN:Cu, with their closest rows of metal atoms 14° apart and strains of up to 1.0%. Other forms, in r²SCAN: 2.84 (0.04 J/m² higher).", "r²SCAN": 2.62, "PBEsol": 2.2, "LAK": 2.89}, {"member": "7 atomic planes of N-terminated WC-type TaN(0001)", "note": "4:3:4 cells of Cu:TaN:Cu, with their closest rows of metal atoms 30° apart and strains of up to 0.4%. Other forms, in r²SCAN: 5.79 (0.04 J/m² higher).", "r²SCAN": 5.81, "PBEsol": 4.98, "LAK": 7.13}, {"member": "7 atomic planes of N-terminated rock-salt TaN(111)", "note": "13:9:13 cells of Cu:TaN:Cu, with their closest rows of metal atoms 14° apart and strains of up to 1.5%. At the TaN's face with the lower Cu, 4 of the outer plane's 9 Ta atoms in a repeat lie 1.8 Å out from their sites, beyond the outer N plane's mean height. So that face is N-terminated only as it was cut. Beneath that N plane, one level of the TaN is crossed by only 15 Ta–N bonds under 2.6 Å, for the crystal's 27. At the TaN's face with the upper Cu, 3 of the outer plane's 9 Ta atoms in a repeat lie 1.7 to 1.8 Å out from their sites, beyond the outer N plane's mean height. So that face is N-terminated only as it was cut. The TaN is partly rebuilt, with its atoms 0.3 Å from its crystal's sites on average, and up to 1.8 Å. Other forms, in r²SCAN: 5.28 (0.03 J/m² higher), 5.77 (1.01 J/m² higher, the lowest with whole crystals) and 5.3 (1.03 J/m² higher, with whole crystals). In r²SCAN a form that is only 0.026 J/m² higher has 0.23 times this resistance, so the value hangs on which of them forms. In r²SCAN its transmission changes by a factor of 1.6 within 0.1 eV of the Fermi level, so its resistance may be sensitive to the smearing and the functional.", "r²SCAN": 22.6, "PBEsol": 15.2, "LAK": 30.4}, {"member": "7 atomic planes of Ta-terminated WC-type TaN(0001)", "note": "4:3:4 cells of Cu:TaN:Cu, with their closest rows of metal atoms 30° apart and strains of up to 0.4%. In r²SCAN, PBEsol and LAK: under 1% of the channels pass, so this is tunnelling, for which the method gives only trends and orders of magnitude. Other forms, in r²SCAN: 170 (0.05 J/m² higher).", "r²SCAN": 188.0, "PBEsol": 101.0, "LAK": 342.0}, {"member": "7 atomic planes of Ta-terminated rock-salt TaN(111)", "note": "13:9:13 cells of Cu:TaN:Cu, with their closest rows of metal atoms 14° apart and strains of up to 1.5%. Other forms, in r²SCAN: 1.98 (0.00 J/m² higher). These values are for the TaN's ideal Ta face. The lowest form that we found with N moved out from beneath such a face (2 N at the lower face and 2 N at the upper face, where each plane has 9 sites) is 0.63 J/m² lower in r²SCAN (8% of the two interfaces' summed works). Its resistance in fΩ m² is 3.26 in r²SCAN, 3.02 in PBEsol and 3.39 in LAK. That form also has the other twin and another number of atoms at a conductor's face.", "r²SCAN": 2.15, "PBEsol": 2.08, "LAK": 2.22}, {"member": "7 atomic planes of Ti-terminated TiN(111)", "note": "13:9:13 cells of Cu:TiN:Cu, with their closest rows of metal atoms 14° apart and strains of up to 1.0%. Other forms, in r²SCAN: 3.84 (0.00 J/m² higher).", "r²SCAN": 3.88, "PBEsol": 3.66, "LAK": 4.08}, {"member": "about 10 Å of melt-quenched Ta", "note": "The film is partly ordered: in its most ordered slice of 16 heavy atoms, the strongest Bragg peak off the normal has 0.85 of a lattice's amplitude, against 0.69 for random places. Other samples, in r²SCAN: 2.33 (0.04 J/m² higher) and 2.28 (0.27 J/m² higher).", "r²SCAN": 2.3, "PBEsol": 2.09, "LAK": 2.57}, {"member": "about 10 Å of melt-quenched Ta2N", "note": "The film is disordered, apart from any layering: in its most ordered slice of 16 heavy atoms, the strongest Bragg peak off the normal has 0.83 of a lattice's amplitude, against 0.70 for random places. Of its 19 N atoms, the lower lead bonds to none and the upper to none. Other samples, in r²SCAN: 2.75 (0.09 J/m² higher) and 2.78 (0.76 J/m² higher).", "r²SCAN": 2.77, "PBEsol": 2.63, "LAK": 2.91}, {"member": "about 10 Å of melt-quenched Ta2ON", "note": "The film is disordered, apart from any layering: in its most ordered slice of 16 heavy atoms, the strongest Bragg peak off the normal has 0.80 of a lattice's amplitude, against 0.68 for random places. Of its 15 O atoms, the lower lead bonds to none and the upper to none. Of its 15 N atoms, the lower lead bonds to 1 and the upper to none. Other samples, in r²SCAN: 6.21 (0.19 J/m² higher) and 4.7 (0.59 J/m² higher).", "r²SCAN": 4.7, "PBEsol": 4.37, "LAK": 4.93}, {"member": "about 10 Å of melt-quenched Ta3SiN2", "note": "The film is disordered, apart from any layering: in its most ordered slice of 16 heavy atoms, the strongest Bragg peak off the normal has 0.81 of a lattice's amplitude, against 0.69 for random places. Of its 18 N atoms, the lower lead bonds to 2 and the upper to none. Other samples, in r²SCAN: 2.77 (0.15 J/m² higher) and 2.53 (0.17 J/m² higher).", "r²SCAN": 2.6, "PBEsol": 2.48, "LAK": 2.68}, {"member": "about 10 Å of melt-quenched TaN", "note": "The film is disordered, apart from any layering: in its most ordered slice of 16 heavy atoms, the strongest Bragg peak off the normal has 0.82 of a lattice's amplitude, against 0.69 for random places. Of its 32 N atoms, the lower lead bonds to 1 and the upper to 4. Other samples, in r²SCAN: 3.93 (0.14 J/m² higher) and 3.37 (0.22 J/m² higher).", "r²SCAN": 3.24, "PBEsol": 3.06, "LAK": 3.36}, {"member": "about 10 Å of melt-quenched Ti2ON", "note": "The film is disordered, apart from any layering: in its most ordered slice of 16 heavy atoms, the strongest Bragg peak off the normal has 0.82 of a lattice's amplitude, against 0.69 for random places. Of its 17 O atoms, the lower lead bonds to none and the upper to none. Of its 17 N atoms, the lower lead bonds to none and the upper to 2. r²SCAN's resistance is with spin, and with moments of up to 0.7 μB at or near the film. Without spin the same structure has 3.58 fΩ m² (11% less). PBEsol and LDA lost those moments, which may be an artefact of r²SCAN, so the value without spin is the one to compare across methods. In PBEsol and LDA: some or all of the moments that the run started with faded. The largest moment between the leads is 0.7 μB in r²SCAN, 0.0 μB in PBEsol and 0.0 μB in LDA. Other samples, in r²SCAN: 4.15 (0.58 J/m² higher) and 5.11 (0.71 J/m² higher).", "r²SCAN": 4.04, "PBEsol": 3.4, "LDA": 3.38}, {"member": "about 10 Å of melt-quenched Ti3SiN4", "note": "The film is disordered, apart from any layering: in its most ordered slice of 16 heavy atoms, the strongest Bragg peak off the normal has 0.80 of a lattice's amplitude, against 0.70 for random places. Of its 32 N atoms, the lower lead bonds to none and the upper to 5. Other samples, in r²SCAN: 6.08 (0.02 J/m² higher) and 4.86 (0.35 J/m² higher).", "r²SCAN": 5.24, "PBEsol": 4.77, "LAK": 5.4}, {"member": "about 10 Å of melt-quenched TiN", "note": "The film is disordered, apart from any layering: in its most ordered slice of 16 heavy atoms, the strongest Bragg peak off the normal has 0.81 of a lattice's amplitude, against 0.69 for random places. Of its 35 N atoms, the lower lead bonds to 5 and the upper to 3. Other samples, in r²SCAN: 3.87 (0.24 J/m² higher) and 4.82 (0.38 J/m² higher).", "r²SCAN": 4.5, "PBEsol": 4.15, "LAK": 4.62}, {"member": "about 10 Å of melt-quenched W2B", "note": "The film is disordered, apart from any layering: in its most ordered slice of 16 heavy atoms, the strongest Bragg peak off the normal has 0.78 of a lattice's amplitude, against 0.71 for random places. Of its 20 B atoms, the lower lead bonds to 2 and the upper to 6. So its formula is only what was put in, and its own metal has less B to itself than in bulk W2B. Other samples, in r²SCAN: 2.35 (0.26 J/m² higher) and 2.25 (0.27 J/m² higher).", "r²SCAN": 2.28, "PBEsol": 2.19, "LAK": 2.39}, {"member": "about 10 Å of melt-quenched W2C", "note": "The film is disordered, apart from any layering: in its most ordered slice of 16 heavy atoms, the strongest Bragg peak off the normal has 0.72 of a lattice's amplitude, against 0.70 for random places. Of its 20 C atoms, the lower lead bonds to 3 and the upper to 3. Other samples, in r²SCAN: 2.58 (0.14 J/m² higher) and 2.32 (0.21 J/m² higher).", "r²SCAN": 2.31, "PBEsol": 2.24, "LAK": 2.4}, {"member": "about 10 Å of melt-quenched W2N", "note": "The film is disordered, apart from any layering: in its most ordered slice of 16 heavy atoms, the strongest Bragg peak off the normal has 0.80 of a lattice's amplitude, against 0.70 for random places. Of its 20 N atoms, the lower lead bonds to 2 and the upper to 2. Other samples, in r²SCAN: 2.39 (0.04 J/m² higher) and 2.58 (0.17 J/m² higher).", "r²SCAN": 2.57, "PBEsol": 2.42, "LAK": 2.72}, {"member": "about 10 Å of melt-quenched W5Si3", "note": "The film is disordered, apart from any layering: in its most ordered slice of 16 heavy atoms, the strongest Bragg peak off the normal has 0.79 of a lattice's amplitude, against 0.71 for random places. Other samples, in r²SCAN: 2.42 (0.23 J/m² higher) and 2.75 (0.29 J/m² higher).", "r²SCAN": 2.49, "PBEsol": 2.44, "LAK": 2.54}, {"member": "one sheet of 2H-MoS2", "note": "19:12:19 cells of Cu:MoS2:Cu, with their closest rows 7° apart and strains of up to 0.1%.", "r²SCAN": 2.29, "PBEsol": 2.54, "LAK": 2.0}, {"member": "one sheet of 2H-TaS2", "note": "12:7:12 cells of Cu:TaS2:Cu, with their closest rows 11° apart and strains of up to 0.4%. Other forms, in r²SCAN: 7.87 (0.03 J/m² higher).", "r²SCAN": 7.7, "PBEsol": 6.05, "LAK": 9.06}, {"member": "one sheet of graphene", "note": "4:4:4 cells of Cu:C:Cu, with their closest rows (zigzag in the sheet) 0° apart and strains of up to 1.3%.", "r²SCAN": 21.9, "PBEsol": 17.9, "LAK": 26.0}, {"member": "one sheet of h-BN", "note": "4:4:4 cells of Cu:BN:Cu, with their closest rows (zigzag in the sheet) 0° apart and strains of up to 0.3%.", "r²SCAN": 11.7, "PBEsol": 9.24, "LAK": 14.3}, {"member": "3 atomic planes of Co(0001) | 4 atomic planes of Ru(0001)"}, {"member": "3 atomic planes of Ti(0001) | 7 atomic planes of N-terminated TiN(111)", "note": "13:9:9:13 cells of Cu:Ti:TiN:Cu, with their closest rows of metal atoms 14° and 0° apart and strains of up to 2.1%. Other forms, in r²SCAN: 4.97 (0.01 J/m² higher).", "r²SCAN": 4.37, "PBEsol": 4.14, "LAK": 4.33}, {"member": "7 atomic planes of Ta-terminated rock-salt TaN(111) | 3 atomic planes of Ta(110)", "note": "19:13:14:19 cells of Cu:TaN:Ta:Cu, with their closest rows of metal atoms 10°, 16° and 7° apart and strains of up to 3.9%. These values are for the TaN's ideal Ta face. The lowest form that we found with N moved out from beneath such a face (3 N at the lower face and 7 N at the upper face, where each plane has 13 sites) is 1.23 J/m² lower in r²SCAN (13% of the two interfaces' summed works). Its resistance in fΩ m² is 4.17 in r²SCAN, 3.81 in PBEsol and 4.49 in LAK. That form also has another number of atoms at a conductor's face.", "r²SCAN": 3.34, "PBEsol": 3.19, "LAK": 3.54}, {"member": "7 atomic planes of Ta-terminated rock-salt TaN(111) | 4 atomic planes of Co(0001)"}, {"member": "7 atomic planes of Ta-terminated rock-salt TaN(111) | 4 atomic planes of Ru(0001)", "note": "13:9:12:13 cells of Cu:TaN:Ru:Cu, with their closest rows of metal atoms 14°, 30° and 16° apart and strains of up to 1.6%. Other forms, in r²SCAN: 2.68 (0.02 J/m² higher). These values are for the TaN's ideal Ta face. The lowest form that we found with N moved out from beneath such a face (2 N at the lower face, where each plane has 9 sites) is 0.28 J/m² lower in r²SCAN (7% of that interface's work). Its resistance in fΩ m² is 3.21 in r²SCAN, 3.08 in PBEsol and 3.27 in LAK.", "r²SCAN": 2.66, "PBEsol": 2.63, "LAK": 2.67}, {"member": "3 atomic planes of Co(0001) | 7 atomic planes of Ta-terminated rock-salt TaN(111) | 3 atomic planes of Co(0001)"}]}, {"quantity": "the work of adhesion (the least, where several interfaces were parted), in J/m²", "methods_and_checks": ["Plane-wave DFT, at 0 K, with the other methods as single points. Works of adhesion missed our lab check, on 12 similar pairs, nearly all with Cu. Clean cells at 0 K differed from the measurements, most of which were made hot, by 99% of their size on average (10 too high)."], "members": [{"member": "4 atomic planes of Al(111)", "note": "9:7:9 cells of Cu:Al:Cu, with their closest rows 19° apart and strains of up to 1.0%.", "r²SCAN": 2.57, "PBEsol": 2.7, "RPBE": 1.99}, {"member": "4 atomic planes of Co(0001)"}, {"member": "4 atomic planes of HfN(001)", "note": "15:8:15 cells of Cu:HfN:Cu, with their closest rows of metal atoms 0° apart and strains of up to 1.8%.", "r²SCAN": 1.97, "PBEsol": 1.92, "RPBE": 1.28}, {"member": "4 atomic planes of Ir(111)", "note": "13:12:13 cells of Cu:Ir:Cu, with their closest rows 16° apart and strains of up to 2.1%.", "r²SCAN": 3.33, "PBEsol": 3.5, "RPBE": 2.57}, {"member": "4 atomic planes of Mo(110)", "note": "10:8:10 cells of Cu:Mo:Cu, with their closest rows 6° apart and strains of up to 1.1%.", "r²SCAN": 3.59, "PBEsol": 3.83, "RPBE": 2.86}, {"member": "4 atomic planes of Mo2N(001)", "note": "10:3:10 cells of Cu:Mo2N:Cu, with their closest rows of metal atoms 14° apart and strains of up to 2.0%.", "r²SCAN": 2.37, "PBEsol": 2.6, "RPBE": 1.74}, {"member": "4 atomic planes of Nb(110)", "note": "14:10:14 cells of Cu:Nb:Cu, with their closest rows 9° apart and strains of up to 2.1%.", "r²SCAN": 3.23, "PBEsol": 3.39, "RPBE": 2.53}, {"member": "4 atomic planes of NiAl(110)", "note": "16:8:16 cells of Cu:NiAl:Cu, with their closest rows 10° apart and strains of up to 3.3%.", "r²SCAN": 2.73, "PBEsol": 2.88, "RPBE": 2.09}, {"member": "4 atomic planes of Re(0001)", "note": "16:13:16 cells of Cu:Re:Cu, with their closest rows 14° apart and strains of up to 1.1%.", "r²SCAN": 3.29, "PBEsol": 3.54, "RPBE": 2.59}, {"member": "4 atomic planes of Rh(111)", "note": "4:4:4 cells of Cu:Rh:Cu, with their closest rows 0° apart and strains of up to 3.9%.", "r²SCAN": 3.64, "PBEsol": 3.87, "RPBE": 2.79}, {"member": "4 atomic planes of Ru(0001)", "note": "13:12:13 cells of Cu:Ru:Cu, with their closest rows 16° apart and strains of up to 1.8%.", "r²SCAN": 3.29, "PBEsol": 3.53, "RPBE": 2.54}, {"member": "4 atomic planes of RuAl(110)", "note": "18:8:18 cells of Cu:RuAl:Cu, with their closest rows 0° apart and strains of up to 1.6%.", "r²SCAN": 3.15, "PBEsol": 3.33, "RPBE": 2.44}, {"member": "4 atomic planes of Ta(110)", "note": "14:10:14 cells of Cu:Ta:Cu, with their closest rows 9° apart and strains of up to 2.1%.", "r²SCAN": 3.49, "PBEsol": 3.61, "RPBE": 2.76}, {"member": "4 atomic planes of TaC(001)", "note": "9:5:9 cells of Cu:TaC:Cu, with their closest rows of metal atoms 16° apart and strains of up to 1.3%.", "r²SCAN": 1.88, "PBEsol": 2.13, "RPBE": 1.31}, {"member": "4 atomic planes of Ti(0001)", "note": "4:3:4 cells of Cu:Ti:Cu, with their closest rows 30° apart and strains of up to 0.4%.", "r²SCAN": 3.36, "PBEsol": 3.64, "RPBE": 2.73}, {"member": "4 atomic planes of TiC(001)", "note": "5:3:5 cells of Cu:TiC:Cu, with their closest rows of metal atoms 14° apart and strains of up to 1.8%.", "r²SCAN": 1.99, "PBEsol": 2.17, "RPBE": 1.5}, {"member": "4 atomic planes of TiN(001)", "note": "5:3:5 cells of Cu:TiN:Cu, with their closest rows of metal atoms 14° apart and strains of up to 2.3%.", "r²SCAN": 1.35, "PBEsol": 1.46, "RPBE": 0.74}, {"member": "4 atomic planes of W(110)", "note": "9:7:9 cells of Cu:W:Cu, with their closest rows 7° apart and strains of up to 1.7%.", "r²SCAN": 3.83, "PBEsol": 4.04, "RPBE": 3.09}, {"member": "4 atomic planes of W2N(001)", "note": "10:3:10 cells of Cu:W2N:Cu, with their closest rows of metal atoms 14° apart and strains of up to 1.4%.", "r²SCAN": 2.72, "PBEsol": 2.92, "RPBE": 2.08}, {"member": "4 atomic planes of ZrN(001)", "note": "15:8:15 cells of Cu:ZrN:Cu, with their closest rows of metal atoms 0° apart and strains of up to 1.7%.", "r²SCAN": 1.67, "PBEsol": 1.65, "RPBE": 1.0}, {"member": "4 atomic planes of rock-salt TaN(001)", "note": "5:3:5 cells of Cu:TaN:Cu, with their closest rows of metal atoms 14° apart and strains of up to 2.8%.", "r²SCAN": 2.38, "PBEsol": 2.31, "RPBE": 1.22}, {"member": "6 atomic planes of Ta-terminated Ta2N(0001)", "note": "13:9:13 cells of Cu:Ta2N:Cu, with their closest rows of metal atoms 14° apart and strains of up to 0.8%.", "r²SCAN": 3.95, "PBEsol": 4.19, "RPBE": 3.22}, {"member": "7 atomic planes of N-terminated TiN(111)", "note": "13:9:13 cells of Cu:TiN:Cu, with their closest rows of metal atoms 14° apart and strains of up to 1.0%.", "r²SCAN": 1.85, "PBEsol": 2.19, "RPBE": 0.94}, {"member": "7 atomic planes of N-terminated WC-type TaN(0001)", "note": "4:3:4 cells of Cu:TaN:Cu, with their closest rows of metal atoms 30° apart and strains of up to 0.4%.", "r²SCAN": 2.37, "PBEsol": 2.5, "RPBE": 1.2}, {"member": "7 atomic planes of N-terminated rock-salt TaN(111)", "note": "13:9:13 cells of Cu:TaN:Cu, with their closest rows of metal atoms 14° apart and strains of up to 1.5%. At the TaN's face with the lower Cu, 4 of the outer plane's 9 Ta atoms in a repeat lie 1.8 Å out from their sites, beyond the outer N plane's mean height. So that face is N-terminated only as it was cut. Beneath that N plane, one level of the TaN is crossed by only 15 Ta–N bonds under 2.6 Å, for the crystal's 27. At the TaN's face with the upper Cu, 3 of the outer plane's 9 Ta atoms in a repeat lie 1.7 to 1.8 Å out from their sites, beyond the outer N plane's mean height. So that face is N-terminated only as it was cut. The TaN is partly rebuilt, with its atoms 0.3 Å from its crystal's sites on average, and up to 1.8 Å. Its work is counted to the lower of two forms of the bare TaN, rebuilt or as cut, and so needn't be that of a quick cleavage. No cut within the TaN was tried, though one through its thinned Ta plane may well be weaker.", "r²SCAN": 1.38, "PBEsol": 1.23, "RPBE": 0.7}, {"member": "7 atomic planes of Ta-terminated WC-type TaN(0001)", "note": "4:3:4 cells of Cu:TaN:Cu, with their closest rows of metal atoms 30° apart and strains of up to 0.4%.", "r²SCAN": 3.85, "PBEsol": 4.03, "RPBE": 3.15}, {"member": "7 atomic planes of Ta-terminated rock-salt TaN(111)", "note": "13:9:13 cells of Cu:TaN:Cu, with their closest rows of metal atoms 14° apart and strains of up to 1.5%. These values are for the TaN's ideal Ta face. The lowest form that we found with N moved out from beneath such a face (2 N at the lower face and 2 N at the upper face, where each plane has 9 sites) is 0.63 J/m² lower in r²SCAN (8% of the two interfaces' summed works). Parting that form where it has such N takes 3.08 and 3.06 J/m² in r²SCAN, counted to bare TaN that keeps the moved N, and not to the ideal bare face, which mostly lies higher. That form also has the other twin and another number of atoms at a conductor's face.", "r²SCAN": 4.02, "PBEsol": 4.27, "RPBE": 3.26}, {"member": "7 atomic planes of Ti-terminated TiN(111)", "note": "13:9:13 cells of Cu:TiN:Cu, with their closest rows of metal atoms 14° apart and strains of up to 1.0%.", "r²SCAN": 3.7, "PBEsol": 3.89, "RPBE": 3.01}, {"member": "one sheet of 2H-MoS2", "note": "19:12:19 cells of Cu:MoS2:Cu, with their closest rows 7° apart and strains of up to 0.1%.", "r²SCAN+rVV10": 1.05, "rev-vdW-DF2": 0.84, "vdW-DF-cx": 1.01}, {"member": "one sheet of 2H-TaS2", "note": "12:7:12 cells of Cu:TaS2:Cu, with their closest rows 11° apart and strains of up to 0.4%.", "r²SCAN+rVV10": 1.54, "rev-vdW-DF2": 1.23, "vdW-DF-cx": 1.44}, {"member": "one sheet of graphene", "note": "4:4:4 cells of Cu:C:Cu, with their closest rows (zigzag in the sheet) 0° apart and strains of up to 1.3%.", "r²SCAN+rVV10": 0.52, "rev-vdW-DF2": 0.4, "vdW-DF-cx": 0.48}, {"member": "one sheet of h-BN", "note": "4:4:4 cells of Cu:BN:Cu, with their closest rows (zigzag in the sheet) 0° apart and strains of up to 0.3%.", "r²SCAN+rVV10": 0.59, "rev-vdW-DF2": 0.46, "vdW-DF-cx": 0.57}, {"member": "3 atomic planes of Co(0001) | 4 atomic planes of Ru(0001)"}, {"member": "3 atomic planes of Ti(0001) | 7 atomic planes of N-terminated TiN(111)", "note": "13:9:9:13 cells of Cu:Ti:TiN:Cu, with their closest rows of metal atoms 14° and 0° apart and strains of up to 2.1%.", "r²SCAN": 1.85, "PBEsol": 2.18, "RPBE": 0.89}, {"member": "7 atomic planes of Ta-terminated rock-salt TaN(111) | 3 atomic planes of Ta(110)", "note": "19:13:14:19 cells of Cu:TaN:Ta:Cu, with their closest rows of metal atoms 10°, 16° and 7° apart and strains of up to 3.9%. These values are for the TaN's ideal Ta face. The lowest form that we found with N moved out from beneath such a face (3 N at the lower face and 7 N at the upper face, where each plane has 13 sites) is 1.23 J/m² lower in r²SCAN (13% of the two interfaces' summed works). Parting that form where it has such N takes 2.95 and 4.30 J/m² in r²SCAN, counted to bare TaN that keeps the moved N, and not to the ideal bare face, which mostly lies higher. That form also has another number of atoms at a conductor's face.", "r²SCAN": 3.43, "PBEsol": 3.56, "RPBE": 2.74}, {"member": "7 atomic planes of Ta-terminated rock-salt TaN(111) | 4 atomic planes of Co(0001)"}, {"member": "7 atomic planes of Ta-terminated rock-salt TaN(111) | 4 atomic planes of Ru(0001)", "note": "13:9:12:13 cells of Cu:TaN:Ru:Cu, with their closest rows of metal atoms 14°, 30° and 16° apart and strains of up to 1.6%. These values are for the TaN's ideal Ta face. The lowest form that we found with N moved out from beneath such a face (2 N at the lower face, where each plane has 9 sites) is 0.28 J/m² lower in r²SCAN (7% of that interface's work). Parting that form where it has such N takes 3.08 J/m² in r²SCAN, counted to bare TaN that keeps the moved N, and not to the ideal bare face, which mostly lies higher.", "r²SCAN": 3.31, "PBEsol": 3.54, "RPBE": 2.55}, {"member": "3 atomic planes of Co(0001) | 7 atomic planes of Ta-terminated rock-salt TaN(111) | 3 atomic planes of Co(0001)"}]}, {"quantity": "the least rigid work of separation that was found, in J/m²", "methods_and_checks": ["Plane-wave DFT, at 0 K, with the other methods as single points. Each quenched film is another random sample. In our first ten, a film's three samples spanned a median 19% in resistance, and 5% (but up to 42%) in rigid work. So a difference of that size between members may be chance, however well the methods agree on it. The stack is parted at the weakest rigid cut that was found, which may run through the film, along one of its faces or just inside a lead. The rigid work of separation leaves each half's atoms as they were. Works of adhesion missed our lab check, on 12 similar pairs, nearly all with Cu. Clean cells at 0 K differed from the measurements, most of which were made hot, by 99% of their size on average (10 too high)."], "members": [{"member": "about 10 Å of melt-quenched Ta", "note": "The film is partly ordered: in its most ordered slice of 16 heavy atoms, the strongest Bragg peak off the normal has 0.85 of a lattice's amplitude, against 0.69 for random places. The cut leaves the film whole, and tears 14 Cu from the upper lead (whose planes have 14). Other samples, in r²SCAN: 2.89 and 2.80.", "r²SCAN": 2.92, "PBEsol": 3.07, "RPBE": 2.07}, {"member": "about 10 Å of melt-quenched Ta2N", "note": "The film is disordered, apart from any layering: in its most ordered slice of 16 heavy atoms, the strongest Bragg peak off the normal has 0.83 of a lattice's amplitude, against 0.70 for random places. Of its 19 N atoms, the lower lead bonds to none and the upper to none. The cut leaves the film whole, and tears 14 Cu from the lower lead (whose planes have 14). Other samples, in r²SCAN: 2.99 and 2.99.", "r²SCAN": 2.93, "PBEsol": 3.08, "RPBE": 2.07}, {"member": "about 10 Å of melt-quenched Ta2ON", "note": "The film is disordered, apart from any layering: in its most ordered slice of 16 heavy atoms, the strongest Bragg peak off the normal has 0.80 of a lattice's amplitude, against 0.68 for random places. Of its 15 O atoms, the lower lead bonds to none and the upper to none. Of its 15 N atoms, the lower lead bonds to 1 and the upper to none. The cut leaves the film whole, and tears 14 Cu from the upper lead (whose planes have 14). Other samples, in r²SCAN: 2.91 and 2.78.", "r²SCAN": 2.91, "PBEsol": 3.04, "RPBE": 2.06}, {"member": "about 10 Å of melt-quenched Ta3SiN2", "note": "The film is disordered, apart from any layering: in its most ordered slice of 16 heavy atoms, the strongest Bragg peak off the normal has 0.81 of a lattice's amplitude, against 0.69 for random places. Of its 18 N atoms, the lower lead bonds to 2 and the upper to none. The cut parts the whole film cleanly from the lower lead. Other samples, in r²SCAN: 2.52 and 2.96.", "r²SCAN": 2.78, "PBEsol": 2.98, "RPBE": 2.13}, {"member": "about 10 Å of melt-quenched TaN", "note": "The film is disordered, apart from any layering: in its most ordered slice of 16 heavy atoms, the strongest Bragg peak off the normal has 0.82 of a lattice's amplitude, against 0.69 for random places. Of its 32 N atoms, the lower lead bonds to 1 and the upper to 4. The cut parts the whole film cleanly from the upper lead. Other samples, in r²SCAN: 1.84 and 2.69.", "r²SCAN": 2.69, "PBEsol": 2.88, "RPBE": 2.06}, {"member": "about 10 Å of melt-quenched Ti2ON", "note": "The film is disordered, apart from any layering: in its most ordered slice of 16 heavy atoms, the strongest Bragg peak off the normal has 0.82 of a lattice's amplitude, against 0.69 for random places. Of its 17 O atoms, the lower lead bonds to none and the upper to none. Of its 17 N atoms, the lower lead bonds to none and the upper to 2. The cut parts the whole film cleanly from the lower lead. Other samples, in r²SCAN: 2.24 and 2.35.", "r²SCAN": 2.69, "PBEsol": 2.88, "RPBE": 2.09}, {"member": "about 10 Å of melt-quenched Ti3SiN4", "note": "The film is disordered, apart from any layering: in its most ordered slice of 16 heavy atoms, the strongest Bragg peak off the normal has 0.80 of a lattice's amplitude, against 0.70 for random places. Of its 32 N atoms, the lower lead bonds to none and the upper to 5. The cut parts the whole film cleanly from the upper lead. Other samples, in r²SCAN: 2.13 and 2.20.", "r²SCAN": 1.95, "PBEsol": 2.13, "RPBE": 1.33}, {"member": "about 10 Å of melt-quenched TiN", "note": "The film is disordered, apart from any layering: in its most ordered slice of 16 heavy atoms, the strongest Bragg peak off the normal has 0.81 of a lattice's amplitude, against 0.69 for random places. Of its 35 N atoms, the lower lead bonds to 5 and the upper to 3. The cut parts the whole film cleanly from the lower lead. Other samples, in r²SCAN: 2.23 and 2.22.", "r²SCAN": 2.14, "PBEsol": 2.34, "RPBE": 1.53}, {"member": "about 10 Å of melt-quenched W2B", "note": "The film is disordered, apart from any layering: in its most ordered slice of 16 heavy atoms, the strongest Bragg peak off the normal has 0.78 of a lattice's amplitude, against 0.71 for random places. Of its 20 B atoms, the lower lead bonds to 2 and the upper to 6. So its formula is only what was put in, and its own metal has less B to itself than in bulk W2B. The cut leaves the film whole, and tears 28 Cu from the lower lead (whose planes have 14). Other samples, in r²SCAN: 3.04 and 3.12.", "r²SCAN": 3.09, "PBEsol": 3.24, "RPBE": 2.19}, {"member": "about 10 Å of melt-quenched W2C", "note": "The film is disordered, apart from any layering: in its most ordered slice of 16 heavy atoms, the strongest Bragg peak off the normal has 0.72 of a lattice's amplitude, against 0.70 for random places. Of its 20 C atoms, the lower lead bonds to 3 and the upper to 3. The cut leaves the film whole, and tears 14 Cu from the upper lead (whose planes have 14). Other samples, in r²SCAN: 3.10 and 3.10.", "r²SCAN": 3.12, "PBEsol": 3.26, "RPBE": 2.25}, {"member": "about 10 Å of melt-quenched W2N", "note": "The film is disordered, apart from any layering: in its most ordered slice of 16 heavy atoms, the strongest Bragg peak off the normal has 0.80 of a lattice's amplitude, against 0.70 for random places. Of its 20 N atoms, the lower lead bonds to 2 and the upper to 2. The cut leaves the film whole, and tears 14 Cu from the lower lead (whose planes have 14). Other samples, in r²SCAN: 2.77 and 2.90.", "r²SCAN": 3.1, "PBEsol": 3.23, "RPBE": 2.22}, {"member": "about 10 Å of melt-quenched W5Si3", "note": "The film is disordered, apart from any layering: in its most ordered slice of 16 heavy atoms, the strongest Bragg peak off the normal has 0.79 of a lattice's amplitude, against 0.71 for random places. The cut parts the whole film cleanly from the lower lead. Other samples, in r²SCAN: 3.12 and 3.07.", "r²SCAN": 2.95, "PBEsol": 3.19, "RPBE": 2.32}], "agreement": {"margin": 0.05, "all methods": {"on_each_member's_sign": {"agree": 12, "disagree": 0}, "on_each_pair's_order": {"agree": 43, "disagree": 6, "too_close_to_tell": 17}}, "PBEsol against r²SCAN": {"on_each_member's_sign": {"agree": 12, "disagree": 0}, "on_each_pair's_order": {"agree": 54, "disagree": 0, "too_close_to_tell": 12}, "mean_difference": 0.171, "mean_absolute_difference_as_percent_of_the_mean_size": 6.2, "mean_absolute_difference_in_changes_between_members_as_percent_of_their_mean_size": 10.0}, "RPBE against r²SCAN": {"on_each_member's_sign": {"agree": 12, "disagree": 0}, "on_each_pair's_order": {"agree": 43, "disagree": 6, "too_close_to_tell": 17}, "mean_difference": -0.746, "mean_absolute_difference_as_percent_of_the_mean_size": 26.9, "mean_absolute_difference_in_changes_between_members_as_percent_of_their_mean_size": 36.4}}}]}